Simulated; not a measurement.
{"formula": "NbV2Te6", "space_group": "C2/m", "property": "magnetic moments under pressure", "method": {"name": "r²SCAN+rVV10, from cells of slightly less and more volume with the shape and atoms relaxed, at 0 K", "program": "dft", "known_error": "In our tests of r²SCAN on three strongly magnetic metals, the net moment's fall with pressure was within 12% of the measured one in two of them, but three times too small in YFe₂, and in 29 crystals whose d ln m/d ln V was 1 or more, another meta-GGA found no magnetic order in half, and typically differed by a factor of two in the rest."}, "notes": ["Its molecules, chains or layers are only weakly bound to one another, so the modulus, and any slope per GPa, is rough.", "The values leave out spin–orbit coupling.", "The remaining notes are on the crystal's structure and ground state.", "r²SCAN+rVV10 can give a metal moments that are too large, or that the real one lacks, and can choose the wrong order."], "caution": "The crystal's structure or ground state is in some doubt; see the notes after the results.", "structure": {"cell": {"a": 17.502, "b": 3.587, "c": 8.228, "beta": 110.93}, "sites": [["Nb", "2a", 0, 0, 0], ["V", "4i", 0.3395, 0, 0.6784], ["Te", "4i", 0.17, 0, 0.0842], ["Te", "4i", 0.1699, 0, 0.5778], ["Te", "4i", 0.4971, 0, 0.2572]], "relaxed_in": "r²SCAN+rVV10", "starting_structure": "a calculated one from the Alexandria database"}, "values": {"log_moment_slope_with_log_volume": 0.34, "hydrostatic_bulk_modulus_GPa": 29.4}, "ground_state": {"method": "r²SCAN+rVV10", "program": "dft", "energy_above_hull_meV_per_atom": 73, "magnetic_order": "antiferromagnetic"}, "notes_on_the_results": {"notes": ["With 2% less and more volume (steps of 0.02 in ln V), and the shape and atoms relaxed, in the same magnetic order, the pressure changes by +0.64 and −0.54 GPa, which is a bulk modulus of 29.4 GPa. Each 1% of volume changes a by 0.47%, b by 0.18% and c by 0.50%, and the angles too.", "The integral of the spin density's size, which is 0.52 μB per atom, changes by −0.72% when squeezed and by +0.62% when stretched, so d ln m/d ln V is 0.34.", "The remaining notes are on the crystal's structure and ground state.", "Against the structure on which the magnetic orders were first compared, the lowest one's relaxation strains the crystal by up to 1.5% and shifts atoms by up to 0.08 Å."]}, "run_times": {"this_property": ["r²SCAN+rVV10 relaxation in a fixed cell, 9 runs (18 atoms, 180 k-points, spin-polarised): from 2.0 min (1 step) to 4.2 min (4 steps) on 16 vCPUs (Intel Xeon), summing to 28 min."]}}